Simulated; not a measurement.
{"series": "Guests put into the same voids of amorphous Ru₇₀Ta₃₀, in which only the guest changes", "guest": "La", "host": "amorphous Ru₇₀Ta₃₀", "what": "One extra La atom, put in turn into each cell's roomiest void and the roomiest that lies 4.5 Å or more from that, and the lowest way that was found out of the place in which it comes to rest. That can be the site of a host atom, which it has pushed away. These are single hops, often uphill or with neighbours moving too, and not a path across the film.", "method": "Plane-wave PAW DFT in our DFT code, in neutral cells at the host's own lattice, with a Gaussian smearing of 0.1 eV and no vibrational terms. r²SCAN relaxed the atoms to about 0.025 eV/Å, and ran climbing-image elastic bands to 0.06, at the one k-point (¼, ¼, ¼) and without the program's default test that a top has only one unstable direction. Its energies are single points with a search for lower electronic states, on a shifted 2×2×2 mesh, with a smooth cutoff centred on 510 eV, and are extrapolated to no smearing. PBEsol and RPBE have the same structures, scaled to the host's volume in that functional, with no relaxation or search of their own, so a very low barrier can come out negative. They start from r²SCAN's state, or for a foreign guest from V to Ni afresh, with a moment on it.", "search": "The learned potential PET-MAD-S 1.6 let the guest fall, up to six times, to any lower state that it found within 2 Å or behind a barrier under 0.3 eV. It then pulled it in up to 16 directions until it rested in a well 2 Å or more away, and relaxed up to six of those paths. r²SCAN ran up to four of the lowest. From r²SCAN's start, another learned potential then made bands to up to 32 points around the guest, and r²SCAN ran up to three of the lowest. Where r²SCAN met a lower start, both searches proposed again from there, for up to six rounds in all. r²SCAN's lowest band from the last start that moves the guest 1.8 Å or more is given, with any that ends in a well preferred.", "definitions": "The solution energy is the cell's with the guest, less the host's and that of an atom of the guest's element. Where the host relaxed to a lower state once the guest was taken out, that state is the reference (host_settled_by_eV). The barrier is the path's top over its start, and the top over the element is the sum of those two. Any settling of the glass along the path counts in its top and end. An element's reference is its crystal, relaxed in each functional: double hexagonal close-packed La. A rate is (kT/h) exp(−barrier/kT), with that prefactor assumed, for a guest that is already at the start. It ignores the hop back, and so is no rate of diffusion. Neighbours lie within 0.45 Å of the sum of the two covalent radii. Charges and volumes are Bader's, and are null where the program warned of unstable basins at or beside the guest, and for Be, whose charges proved erratic. Moments are Hirshfeld's, and in a host that is otherwise no magnet a small one on the cell alone may be an artefact. atoms_near lists those within 3.6 Å of the guest, by their x, y and z from it in Å. band is at the one k-point, and gives each image's distance of the guest from its start in Å, and its energy in eV. Of the other bands, an unfinished one was usually stopped as too high, so its top is no saddle, and one to no well ends under 0.05 eV below its top. band's_warnings are the program's own codes. estimated_change_at_a_relaxed_volume_eV comes from the pressures and the bulk modulus, and isn't included in any value.", "lab_check": "This missed its check. In 16 scored cases in glasses of metals alone, the main method's mean barrier was on average 48% from the measured activation energy of diffusion (Hahn et al., 1987; Dörner and Mehrer, 1991; Sharma et al., 1994; Faupel et al., 2003; Rigoni et al., 2024), and too low in all, where our mark was 20%. So these single hops' barriers and rates shouldn't be taken for those of long-range diffusion. Changes between guests in one glass were off by a mean of 0.18 eV, or 65% of their measured size, and 8 of the 8 over 0.3 eV had the right sign. Ag's mean barrier in CuZr was 32% over a doubtful measurement that we had set aside beforehand. No solution energy was checked.", "known_errors": "Sites differ, so in nitrides and carbides a case's mean solution energy has a standard error of about 0.24 eV (34% of its typical size), and its mean barrier one of 0.23 eV (18%). In other hosts those are 0.16 eV (26%) and 0.18 eV (16%). A missed path leaves a barrier too high, and a missed site leaves a solution energy too high and usually its barrier too low. A settling of the glass that no run exposed counts as binding, and leaves a solution energy too low. The later rounds of the search lowered the first round's top by over 0.1 eV in 161 of 791 voids. In 5% of hops the motion across the top is chiefly the host's, so the barrier of the guest's own step may differ. In 15 cases, a search twice as hard from another seed moved 90 solution energies by a mean of 0.24 eV (31% of their mean size): 22 down and 14 up by over 0.1 eV, and at worst by 2.0. It moved 88 barriers by a mean of 0.29 eV (22% of their mean size): 22 down and 24 up by over 0.1 eV, and at worst by 2.5. It moved those 15 cases' mean barriers by a mean of 0.16 eV (12% of their mean size). Going from the one k-point to the mesh moved 1309 barriers of voids and vacancies by a mean of 0.05 eV (5% of their mean size), and a 3×3×3 mesh then moved 16 voids' barriers by a mean of 0.02 eV (1% of their mean size). VASP's r²SCAN, on the same structures, differed from 23 barriers by a mean of 0.005 eV (0.5% of their mean size). The test of a top's order left 13 voids' barriers unchanged, 12 of them in metallic glasses. Three more, in trial cells of nitrides, gave no comparison, as the repeat found a lower start. No larger cell was tried.", "the_host": {"cells": "3 periodic cells with no surface, chosen from four or five for a low energy and no strong Bragg peak, though so small a cell can be partly ordered or demixed. Learned potentials quenched them from the melt (NEP89, under 1 GPa, at about 100 K/ps; PET-MAD-S 1.6 at about 60 K/ps). The learned PET-MAD-S 1.6 annealed each briefly and kept whichever of 460 or more local disturbances, swaps of unlike atoms among them, lowered it, and r²SCAN relaxed it to about zero stress. Such a glass can still settle further, and a deposited film can be more porous, less pure or crystalline.", "atoms_in_a_cell": {"Ru": 70, "Ta": 30}, "in_r²SCAN_without_spin": {"density_g_cm3": 13.65, "one_cell's_rough_bulk_modulus_GPa": 280, "states_at_the_Fermi_level_per_eV_and_atom": 0.82, "mean_Bader_charges_e": {"Ru": -0.55, "Ta": 1.28}}}, "over_the_voids": {"solution_energy_eV": {"count": 6, "mean": {"r²SCAN": 1.12, "PBEsol": 1.0, "RPBE": 1.04}, "r²SCAN's_range": [-0.68, 2.45], "r²SCAN's_standard_error": 0.43, "methods'_agreement_beyond_0.05_eV": {"on_each_member's_sign": {"agree": 6, "disagree": 0}, "on_each_pair's_order": {"agree": 14, "disagree": 0, "too_close_to_tell": 1}}}, "barrier_eV": {"count": 6, "mean": {"r²SCAN": 2.38, "PBEsol": 2.42, "RPBE": 2.25}, "r²SCAN's_range": [0.89, 3.92], "r²SCAN's_standard_error": 0.52, "methods'_agreement_beyond_0.05_eV": {"on_each_member's_sign": {"agree": 6, "disagree": 0}, "on_each_pair's_order": {"agree": 14, "disagree": 0, "too_close_to_tell": 1}}}, "top_over_the_element_eV": {"count": 6, "mean": {"r²SCAN": 3.5, "PBEsol": 3.42, "RPBE": 3.29}, "r²SCAN's_range": [2.35, 5.14], "r²SCAN's_standard_error": 0.44, "methods'_agreement_beyond_0.05_eV": {"on_each_member's_sign": {"agree": 6, "disagree": 0}, "on_each_pair's_order": {"agree": 14, "disagree": 0, "too_close_to_tell": 1}}}}, "voids": [{"cell": 1, "solution_energy_eV": {"r²SCAN": 0.89, "PBEsol": 1.06, "RPBE": 0.87}, "barrier_eV": {"r²SCAN": 3.55, "PBEsol": 3.4, "RPBE": 3.29}, "top_over_the_element_eV": {"r²SCAN": 4.44, "PBEsol": 4.46, "RPBE": 4.16}, "end_over_start_eV": {"r²SCAN": 3.41, "PBEsol": 3.22, "RPBE": 3.11}, "log10_of_the_hop's_rate_per_s": {"100 °C": {"r²SCAN": -35.1, "PBEsol": -33.0, "RPBE": -31.5, "spread": 3.6}, "400 °C": {"r²SCAN": -13.4, "PBEsol": -12.3, "RPBE": -11.5, "spread": 1.9}}, "in_r²SCAN": {"start's_distance_from_the_void_Å": 3.2, "at_the_start": {"neighbours": {"Ru": {"count": 12, "shortest_Å": 2.71, "mean_Å": 3.08}, "Ta": {"count": 5, "shortest_Å": 3.04, "mean_Å": 3.44}}, "charge_e": 1.12, "volume_Å³": 17.5, "moment_μB": 0.0, "atoms_near": "Ru 0.03 1.08 -2.49; Ru -1.28 2.43 -0.28; Ru 0.36 -2.69 -0.59; Ru -0.15 -0.01 2.79; Ru -2.16 -1.18 -1.58; Ru -2.78 0.19 0.93; Ta 2.43 0.68 1.69; Ru 2.71 0.88 -1.15; Ru 1.21 -2.17 1.89; Ta -1.99 -2.50 0.78; Ru 0.82 2.61 1.88; Ta 1.18 3.02 -0.78; Ru 2.88 -1.71 -0.31; Ru 1.88 -1.10 -2.61"}, "host_atoms_displaced_over_1_Å_at_the_start": {"Ru": 13, "Ta": 5}, "rise_in_the_cell's_pressure_on_insertion_GPa": 5.32, "estimated_change_at_a_relaxed_volume_eV": {"solution_energy": -0.49, "barrier": -0.08}, "at_the_top": {"neighbours": {"Ru": {"count": 11, "shortest_Å": 2.6, "mean_Å": 3.08}, "Ta": {"count": 6, "shortest_Å": 3.08, "mean_Å": 3.45}}, "charge_e": 1.05, "volume_Å³": 17.8, "moment_μB": 0.0, "atoms_near": "Ru 1.38 0.41 -2.16; Ru -1.85 -0.80 1.77; Ru -1.06 -1.84 -1.76; Ru -0.24 -2.85 0.64; Ru 0.12 2.47 1.64; Ru -2.66 0.73 -1.14; Ta 2.41 0.99 1.64; Ta -0.72 2.48 -1.72; Ru 1.81 -2.26 -1.26; Ru 2.27 -1.85 1.31; Ru 2.26 2.33 -0.48; Ta 0.46 -1.49 3.04; Ta -2.75 1.74 1.20"}, "moving_most_across_the_top": "Ru, 3.0 Å from the guest", "at_the_end": {"neighbours": {"Ru": {"count": 12, "shortest_Å": 2.74, "mean_Å": 3.15}, "Ta": {"count": 5, "shortest_Å": 3.11, "mean_Å": 3.41}}, "charge_e": 1.12, "volume_Å³": 18.2, "moment_μB": 0.0}, "jump_Å": 2.46, "neighbours_left_behind": 7, "other_atoms_that_moved_over_1_Å": ["Ta 2.5", "Ru 1.6", "Ru 1.6", "Ru 1.5", "Ta 1.5", "Ta 1.4", "Ru 1.2", "Ru 1.2", "Ru 1.1", "Ru 1.1", "Ta 1.0", "Ru 1.0"], "band": [[0.0, 0.0], [0.4, 1.27], [0.7, 1.54], [0.6, 1.45], [1.0, 1.65], [1.2, 2.73], [1.3, 3.27], [1.5, 3.14], [1.8, 3.69], [1.8, 3.48], [2.5, 3.38]], "other_bands'_tops_eV": ["4.03"], "moved_with_spin": false, "rise_in_the_cell's_pressure_from_start_to_top_GPa": 0.43}}, {"cell": 1, "took_the_site_of_a_host_atom": "Ru", "solution_energy_eV": {"r²SCAN": 2.45, "PBEsol": 2.42, "RPBE": 2.27}, "barrier_eV": {"r²SCAN": 2.69, "PBEsol": 2.64, "RPBE": 2.54}, "top_over_the_element_eV": {"r²SCAN": 5.14, "PBEsol": 5.06, "RPBE": 4.8}, "end_over_start_eV": {"r²SCAN": 0.58, "PBEsol": 0.63, "RPBE": 0.65}, "log10_of_the_hop's_rate_per_s": {"100 °C": {"r²SCAN": -23.4, "PBEsol": -22.8, "RPBE": -21.4, "spread": 2.0}, "400 °C": {"r²SCAN": -7.0, "PBEsol": -6.6, "RPBE": -5.8, "spread": 1.2}}, "in_r²SCAN": {"start's_distance_from_the_void_Å": 2.1, "at_the_start": {"neighbours": {"Ru": {"count": 13, "shortest_Å": 2.55, "mean_Å": 3.2}, "Ta": {"count": 5, "shortest_Å": 3.04, "mean_Å": 3.35}}, "charge_e": 1.05, "volume_Å³": 17.7, "moment_μB": 0.0, "atoms_near": "Ru 2.29 -0.56 -0.98; Ru -2.39 0.58 1.39; Ru -0.89 -1.35 -2.36; Ru 1.83 2.14 -0.53; Ru -0.48 0.05 2.92; Ru 2.63 0.64 1.37; Ta -0.03 -3.01 -0.45; Ta -0.89 2.87 0.55; Ta -2.66 -1.53 -0.09; Ru 1.22 -2.05 2.07; Ru 1.05 0.81 -2.88; Ru -0.62 2.54 -1.90; Ta -2.90 1.43 -1.15; Ru -1.28 -2.53 2.01"}, "host_atoms_displaced_over_1_Å_at_the_start": {"Ru": 3, "Ta": 1}, "rise_in_the_cell's_pressure_on_insertion_GPa": 5.34, "estimated_change_at_a_relaxed_volume_eV": {"solution_energy": -0.49, "barrier": -0.23}, "at_the_top": {"neighbours": {"Ru": {"count": 10, "shortest_Å": 2.42, "mean_Å": 3.07}, "Ta": {"count": 7, "shortest_Å": 3.14, "mean_Å": 3.56}}, "charge_e": 0.92, "volume_Å³": 17.9, "moment_μB": 0.0, "atoms_near": "Ru -1.35 -1.64 -1.16; Ru 1.41 -0.79 1.86; Ru 1.63 2.02 0.64; Ru 0.94 1.21 -2.32; Ru -0.95 2.53 -0.76; Ru 1.37 -2.51 -1.23; Ta -0.22 -3.00 0.90; Ta -0.99 2.52 1.74; Ru -2.05 0.53 -2.49; Ta -3.15 1.35 -0.02; Ru -0.81 -0.51 3.36; Ta -2.83 -1.67 1.33"}, "moving_most_across_the_top": "Ru, 2.5 Å from the guest", "at_the_end": {"neighbours": {"Ru": {"count": 12, "shortest_Å": 2.52, "mean_Å": 3.09}, "Ta": {"count": 5, "shortest_Å": 2.96, "mean_Å": 3.46}}, "charge_e": 0.89, "volume_Å³": 17.2, "moment_μB": 0.0}, "jump_Å": 2.26, "neighbours_left_behind": 8, "other_atoms_that_moved_over_1_Å": ["Ru 2.9"], "band": [[0.0, 0.0], [0.4, 0.47], [0.7, 1.68], [1.0, 2.41], [1.2, 2.81], [1.5, 2.72], [1.6, 2.72], [1.8, 2.63], [2.0, 1.65], [2.1, 0.76], [2.3, 0.63]], "other_bands'_tops_eV": ["2.89", "3.54 (unfinished)", "3.93 (unfinished)"], "moved_with_spin": false, "rise_in_the_cell's_pressure_from_start_to_top_GPa": 1.12}}, {"cell": 2, "took_the_site_of_a_host_atom": "Ru", "solution_energy_eV": {"r²SCAN": -0.68, "PBEsol": -0.74, "RPBE": -0.68}, "barrier_eV": {"r²SCAN": 3.92, "PBEsol": 3.88, "RPBE": 3.71}, "top_over_the_element_eV": {"r²SCAN": 3.24, "PBEsol": 3.14, "RPBE": 3.03}, "end_over_start_eV": {"r²SCAN": 2.43, "PBEsol": 2.22, "RPBE": 2.26}, "log10_of_the_hop's_rate_per_s": {"100 °C": {"r²SCAN": -40.1, "PBEsol": -39.6, "RPBE": -37.2, "spread": 2.9}, "400 °C": {"r²SCAN": -16.2, "PBEsol": -15.9, "RPBE": -14.6, "spread": 1.6}}, "in_r²SCAN": {"start's_distance_from_the_void_Å": 4.8, "at_the_start": {"neighbours": {"Ru": {"count": 13, "shortest_Å": 2.64, "mean_Å": 3.22}, "Ta": {"count": 5, "shortest_Å": 3.25, "mean_Å": 3.33}}, "charge_e": 1.18, "volume_Å³": 18.0, "moment_μB": 0.0, "atoms_near": "Ru 1.39 -0.99 2.01; Ru -2.68 -0.30 0.85; Ru 2.26 1.74 -0.51; Ru -0.32 2.46 -1.58; Ru 0.55 -2.24 -1.92; Ru -1.03 -0.01 2.85; Ru -2.12 -1.57 -1.64; Ru 2.87 -1.22 -0.48; Ru -0.59 0.10 -3.17; Ta 2.06 0.09 -2.51; Ta -2.58 1.12 -1.64; Ru -2.03 2.53 0.63; Ta -1.37 -2.52 1.70; Ta 0.41 3.12 1.15; Ta 1.46 -3.09 0.55"}, "host_atoms_displaced_over_1_Å_at_the_start": {"Ru": 5, "Ta": 1}, "rise_in_the_cell's_pressure_on_insertion_GPa": 4.82, "estimated_change_at_a_relaxed_volume_eV": {"solution_energy": -0.4, "barrier": -0.16}, "at_the_top": {"neighbours": {"Ru": {"count": 14, "shortest_Å": 2.51, "mean_Å": 3.2}, "Ta": {"count": 5, "shortest_Å": 2.92, "mean_Å": 3.66}}, "charge_e": 0.9, "volume_Å³": 17.8, "moment_μB": 0.0, "atoms_near": "Ru 1.47 0.00 2.03; Ru -1.83 1.61 0.85; Ru 0.75 -2.54 1.05; Ru -2.23 -0.24 -1.79; Ru 0.25 -1.39 -2.52; Ta 2.51 -1.24 -0.81; Ru 0.25 2.94 -0.07; Ta -0.31 1.35 -2.68; Ru -1.31 -2.65 -0.76; Ru -2.82 -0.83 0.83; Ru -1.19 -0.23 2.87; Ru 0.33 2.30 2.44"}, "moving_most_across_the_top": "Ta, 2.9 Å from the guest", "at_the_end": {"neighbours": {"Ru": {"count": 11, "shortest_Å": 2.54, "mean_Å": 2.97}, "Ta": {"count": 4, "shortest_Å": 3.03, "mean_Å": 3.38}}, "charge_e": 0.82, "volume_Å³": 17.3, "moment_μB": 0.0}, "jump_Å": 2.89, "neighbours_left_behind": 11, "other_atoms_that_moved_over_1_Å": ["Ta 3.4", "Ru 2.9"], "band": [[0.0, 0.0], [0.1, 0.43], [0.3, 1.6], [0.6, 3.03], [0.8, 3.39], [1.1, 3.19], [1.9, 3.54], [2.5, 3.93], [2.6, 3.31], [2.8, 2.76], [2.9, 2.4]], "moved_with_spin": false, "rise_in_the_cell's_pressure_from_start_to_top_GPa": 0.88}}, {"cell": 2, "took_the_site_of_a_host_atom": "Ru", "solution_energy_eV": {"r²SCAN": 0.9, "PBEsol": 0.68, "RPBE": 0.78}, "barrier_eV": {"r²SCAN": 2.23, "PBEsol": 2.42, "RPBE": 2.18}, "top_over_the_element_eV": {"r²SCAN": 3.12, "PBEsol": 3.1, "RPBE": 2.96}, "end_over_start_eV": {"r²SCAN": 2.02, "PBEsol": 2.26, "RPBE": 1.98}, "log10_of_the_hop's_rate_per_s": {"100 °C": {"r²SCAN": -17.2, "PBEsol": -19.8, "RPBE": -16.5, "spread": 3.3}, "400 °C": {"r²SCAN": -3.5, "PBEsol": -5.0, "RPBE": -3.2, "spread": 1.8}}, "in_r²SCAN": {"start's_distance_from_the_void_Å": 1.8, "at_the_start": {"neighbours": {"Ru": {"count": 15, "shortest_Å": 2.69, "mean_Å": 3.23}, "Ta": {"count": 4, "shortest_Å": 3.12, "mean_Å": 3.4}}, "charge_e": 1.19, "volume_Å³": 18.3, "moment_μB": 0.0, "atoms_near": "Ru 1.46 -0.42 2.22; Ru -1.50 -0.12 2.26; Ru -2.48 1.60 0.19; Ru -1.64 -2.54 0.02; Ru 0.57 0.67 -2.94; Ta 2.04 -1.49 -1.83; Ta -2.46 0.21 -1.98; Ru 2.09 2.12 1.31; Ru 3.25 0.16 0.10; Ru -0.12 3.26 0.24; Ta 2.10 2.16 -1.33; Ru -0.65 -1.94 -2.59; Ru -1.02 2.48 -1.96; Ru 2.37 -2.28 0.63; Ru 0.10 -2.81 1.88; Ru 0.57 -3.45 -0.75; Ru -3.42 -0.83 0.61"}, "host_atoms_displaced_over_1_Å_at_the_start": {"Ru": 3}, "rise_in_the_cell's_pressure_on_insertion_GPa": 4.7, "estimated_change_at_a_relaxed_volume_eV": {"solution_energy": -0.38, "barrier": -0.18}, "at_the_top": {"neighbours": {"Ru": {"count": 14, "shortest_Å": 2.59, "mean_Å": 3.26}, "Ta": {"count": 6, "shortest_Å": 3.25, "mean_Å": 3.75}}, "charge_e": 1.09, "volume_Å³": 18.2, "moment_μB": 0.0, "atoms_near": "Ru -0.56 -0.39 -2.50; Ru -1.10 2.32 0.88; Ru 2.47 -1.07 0.69; Ru 1.44 1.22 2.05; Ru -1.57 -2.29 0.55; Ru -2.01 1.45 -1.40; Ru 0.44 -1.42 2.51; Ta 1.06 -2.81 -1.22; Ta 2.92 1.45 -0.03; Ru -3.17 0.35 0.78"}, "moving_most_across_the_top": "Ru, 5.1 Å from the guest", "at_the_end": {"neighbours": {"Ru": {"count": 13, "shortest_Å": 2.6, "mean_Å": 3.22}, "Ta": {"count": 6, "shortest_Å": 3.24, "mean_Å": 3.76}}, "charge_e": 1.13, "volume_Å³": 18.4, "moment_μB": 0.0, "cell's_moment_μB": 0.8}, "jump_Å": 1.85, "neighbours_left_behind": 5, "other_atoms_that_moved_over_1_Å": ["Ta 2.1", "Ru 1.9", "Ru 1.9", "Ru 1.3"], "band": [[0.0, 0.0], [0.2, 0.06], [0.3, 0.14], [0.5, 0.51], [0.7, 0.83], [1.0, 1.55], [1.2, 1.97], [1.4, 2.19], [1.6, 2.37], [1.8, 2.31], [1.9, 2.27]], "other_bands'_tops_eV": ["2.83 (unfinished)", "3.47 (unfinished)"], "moved_with_spin": false, "rise_in_the_cell's_pressure_from_start_to_top_GPa": 0.99}}, {"cell": 3, "solution_energy_eV": {"r²SCAN": 1.67, "PBEsol": 1.44, "RPBE": 1.57}, "barrier_eV": {"r²SCAN": 1.01, "PBEsol": 1.07, "RPBE": 0.94}, "top_over_the_element_eV": {"r²SCAN": 2.68, "PBEsol": 2.51, "RPBE": 2.51}, "end_over_start_eV": {"r²SCAN": 0.68, "PBEsol": 0.79, "RPBE": 0.67}, "log10_of_the_hop's_rate_per_s": {"100 °C": {"r²SCAN": -0.7, "PBEsol": -1.6, "RPBE": 0.1, "spread": 1.7}, "400 °C": {"r²SCAN": 5.6, "PBEsol": 5.1, "RPBE": 6.1, "spread": 1.0}}, "in_r²SCAN": {"start's_distance_from_the_void_Å": 2.2, "at_the_start": {"neighbours": {"Ru": {"count": 11, "shortest_Å": 2.67, "mean_Å": 3.16}, "Ta": {"count": 6, "shortest_Å": 2.72, "mean_Å": 3.27}}, "charge_e": 0.97, "volume_Å³": 18.2, "moment_μB": 0.0, "atoms_near": "Ru 0.17 1.04 -2.45; Ta 0.97 -2.43 -0.74; Ta -1.01 1.18 2.38; Ru 0.52 2.67 0.84; Ru 2.41 1.53 -0.46; Ru -3.10 0.14 0.72; Ru -1.11 -1.54 -2.56; Ru -1.93 2.54 -0.14; Ru 2.09 0.75 2.33; Ta -2.25 -2.43 -0.16; Ru 2.38 -0.74 -2.21; Ru 3.20 -0.97 0.24; Ta 1.36 -1.68 2.56; Ta -2.70 0.75 -1.86; Ru -0.40 -3.05 1.40; Ru -1.91 -1.33 2.60"}, "host_atoms_displaced_over_1_Å_at_the_start": {"Ru": 9, "Ta": 4}, "rise_in_the_cell's_pressure_on_insertion_GPa": 4.73, "estimated_change_at_a_relaxed_volume_eV": {"solution_energy": -0.4, "barrier": -0.14}, "at_the_top": {"neighbours": {"Ru": {"count": 10, "shortest_Å": 2.55, "mean_Å": 3.11}, "Ta": {"count": 6, "shortest_Å": 2.89, "mean_Å": 3.4}}, "charge_e": 0.87, "volume_Å³": 18.5, "moment_μB": 0.0, "atoms_near": "Ru 0.84 -0.74 -2.29; Ru -1.48 1.29 1.73; Ru -2.52 -0.66 -0.86; Ru 1.64 2.12 -0.77; Ta 2.76 -0.84 0.14; Ru 1.11 -1.89 1.96; Ta -1.68 2.30 -1.04; Ta -2.08 -2.02 1.47; Ru 1.14 -3.00 -0.60; Ru -0.21 -0.36 3.36; Ta 0.97 1.98 2.71; Ru -1.47 0.23 -3.19"}, "moving_most_across_the_top": "Ta, 2.9 Å from the guest", "at_the_end": {"neighbours": {"Ru": {"count": 9, "shortest_Å": 2.63, "mean_Å": 2.99}, "Ta": {"count": 7, "shortest_Å": 2.92, "mean_Å": 3.42}}, "charge_e": 0.91, "volume_Å³": 17.7, "moment_μB": 0.0}, "jump_Å": 2.66, "neighbours_left_behind": 8, "other_atoms_that_moved_over_1_Å": ["Ta 2.2", "Ru 1.5", "Ru 1.4", "Ta 1.3", "Ta 1.0"], "band": [[0.0, 0.0], [0.3, 0.15], [0.6, 0.34], [0.9, 0.4], [1.3, 0.87], [1.9, 1.05], [2.1, 1.07], [2.3, 0.61], [2.4, -0.05], [2.5, 0.37], [2.7, 0.68]], "band's_warnings": ["neb_end_point"], "moved_with_spin": false, "rise_in_the_cell's_pressure_from_start_to_top_GPa": 0.8}}, {"cell": 3, "solution_energy_eV": {"r²SCAN": 1.46, "PBEsol": 1.17, "RPBE": 1.43}, "barrier_eV": {"r²SCAN": 0.89, "PBEsol": 1.1, "RPBE": 0.82}, "top_over_the_element_eV": {"r²SCAN": 2.35, "PBEsol": 2.28, "RPBE": 2.25}, "end_over_start_eV": {"r²SCAN": -0.29, "PBEsol": -0.28, "RPBE": -0.37}, "log10_of_the_hop's_rate_per_s": {"100 °C": {"r²SCAN": 0.8, "PBEsol": -2.0, "RPBE": 1.8, "spread": 3.8}, "400 °C": {"r²SCAN": 6.5, "PBEsol": 4.9, "RPBE": 7.0, "spread": 2.1}}, "host_settled_by_eV": {"r²SCAN": 0.26}, "in_r²SCAN": {"start's_distance_from_the_void_Å": 0.9, "at_the_start": {"neighbours": {"Ru": {"count": 11, "shortest_Å": 2.58, "mean_Å": 3.17}, "Ta": {"count": 5, "shortest_Å": 2.82, "mean_Å": 3.05}}, "charge_e": 0.76, "volume_Å³": 17.5, "moment_μB": 0.0, "atoms_near": "Ru 2.10 1.22 0.86; Ru 0.98 -1.21 -2.07; Ru -0.28 2.05 1.66; Ru 0.74 -2.52 0.41; Ta -2.14 0.50 -1.77; Ta 0.17 -0.68 2.91; Ta -2.22 -2.02 -0.23; Ru -2.49 0.18 1.77; Ta 0.06 2.89 -1.02; Ru 3.00 -1.26 -0.19; Ru 0.02 1.40 -3.06; Ta 2.66 0.95 -1.86; Ru -2.54 2.46 -0.08; Ru 2.65 -0.92 2.23"}, "host_atoms_displaced_over_1_Å_at_the_start": {"Ru": 6}, "rise_in_the_cell's_pressure_on_insertion_GPa": 3.99, "estimated_change_at_a_relaxed_volume_eV": {"solution_energy": -0.28, "barrier": -0.2}, "at_the_top": {"neighbours": {"Ru": {"count": 11, "shortest_Å": 2.48, "mean_Å": 3.19}, "Ta": {"count": 6, "shortest_Å": 2.92, "mean_Å": 3.38}}, "charge_e": 0.91, "volume_Å³": 18.1, "moment_μB": 0.0, "atoms_near": "Ru -0.14 -1.42 -2.03; Ru -1.55 1.62 1.27; Ru 0.73 1.46 2.21; Ru -0.19 -2.84 0.40; Ta 2.02 0.65 -2.00; Ru 2.20 -1.92 -0.23; Ru 1.76 -1.29 2.18; Ta -0.74 -1.09 2.83; Ta -1.14 2.66 -1.19; Ta -2.91 0.10 -1.67; Ru -0.93 1.05 -3.09; Ru 1.77 2.94 -0.91"}, "moving_most_across_the_top": "Ru, 2.7 Å from the guest", "at_the_end": {"neighbours": {"Ru": {"count": 11, "shortest_Å": 2.64, "mean_Å": 3.08}, "Ta": {"count": 4, "shortest_Å": 2.85, "mean_Å": 3.07}}, "charge_e": 0.94, "volume_Å³": 17.7, "moment_μB": 0.0}, "jump_Å": 2.23, "neighbours_left_behind": 7, "other_atoms_that_moved_over_1_Å": ["Ru 2.7", "Ru 2.6"], "band": [[0.0, 0.0], [0.3, 0.48], [0.7, 0.62], [1.0], [1.2, 0.37], [1.4, 0.1], [1.4, 0.51], [1.4, 0.56], [1.7, 0.63], [2.0, 0.19], [2.2, -0.31]], "other_bands'_tops_eV": ["1.04 (unfinished)", "1.48 (unfinished)", "1.59 (unfinished)"], "moved_with_spin": false, "rise_in_the_cell's_pressure_from_start_to_top_GPa": 1.25}}], "run_times": ["a search for paths on the learned potential PET-MAD-S 1.6 (101 atoms): 6,659 s on 16 vCPUs (AMD EPYC).", "r²SCAN relaxations and elastic bands in our DFT code, for a guest in a void, 8 runs (101 atoms): 37 to 146 s each on one H100.", "searches for saddles and their ends with a learned potential, and not DFT, 6 runs (101 atoms): 1 to 62 s each on one shared H100.", "searches for lower electronic states, and single points in r²SCAN, PBEsol and RPBE, in our DFT code, 8 runs (100 to 101 atoms): 58 to 172 s each on one H100.", "r²SCAN relaxation of an element's crystal in our DFT code (4 atoms): 338 s on 8 vCPUs (AMD EPYC).", "PBEsol relaxation of an element's crystal in our DFT code (4 atoms): 19 s on 8 vCPUs (AMD EPYC).", "RPBE relaxation of an element's crystal in our DFT code (4 atoms): 20 s on 8 vCPUs (AMD EPYC).", "searches for lower electronic states, and single points in r²SCAN, PBEsol and RPBE, in our DFT code, 2 runs (100 atoms): 44 to 48 s each on one H200."]}